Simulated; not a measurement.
{"formula": "Sc4Rh7P6", "space_group": "Im-3m", "property": "electric field gradients and quadrupole couplings", "method": {"name": "r²SCAN", "program": "dft", "known_error": "In our tests on 74 crystals, 83 quadrupole couplings of various elements lay typically 10% from the measured ones, and within 25% four times in five, though small ones can be far off."}, "notes": ["The gradients are for atoms at rest. Vzz is the tensor's principal value of largest size. A coupling is the size of eQVzz/h, for the isotope's tabulated quadrupole moment Q (Stone, IAEA, INDC(NDS)-0833, 2021). A site's number counts its element's sites in the structure's order."], "caution": "Some of these results are doubtful; see the notes after them.", "structure": {"cell": {"a": 7.928}, "sites": [["Sc", "8c", 0.25, 0.25, 0.25], ["Rh", "2a", 0, 0, 0], ["Rh", "12d", 0.25, 0, 0.5], ["P", "12e", 0.3193, 0, 0]], "relaxed_in": "r²SCAN", "starting_structure": "a calculated one from the Alexandria database"}, "values": {"sites": {"Sc": {"Vzz_1e21_V_per_m2": 6.09, "asymmetry": 0.0, "Vzz_axis": "along ⟨111⟩", "isotope": "45Sc", "quadrupole_coupling_size_MHz": 32.4, "highest_NQR_line_MHz": 6.94}, "Rh1": {"Vzz_1e21_V_per_m2": 0.0}, "Rh2": {"Vzz_1e21_V_per_m2": 0.1, "asymmetry": 0.0}, "P": {"Vzz_1e21_V_per_m2": 1.56, "asymmetry": 0.0}}}, "ground_state": {"method": "r²SCAN", "program": "dft", "energy_above_hull_meV_per_atom": 47, "magnetic_order": "none"}, "notes_on_the_results": {"notes": ["Among the atoms of Sc, Vzz lies along 4 different directions.", "At Rh2 and P, a coarser mesh of k-points may change the gradient by up to a quarter, or by 0.04 × 10²¹ V/m² where it is small."]}, "run_times": {"this_property": ["r²SCAN single point with electric field gradients (17 atoms, 10×10×10 k-mesh): 15 s on 16 vCPUs (Intel Xeon).", "r²SCAN single point with electric field gradients (17 atoms, 7×7×7 k-mesh): 15 s on 4 vCPUs (Intel Xeon).", "Together these used 5.0 vCPU-minutes."]}}